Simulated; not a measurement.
{"formula": "CeNbO4", "space_group": "C2/c", "property": "a calculation that gave no result", "of": {"calculation": "a vacancy", "settings": {"element": "Ce"}}, "method": {"name": "a vacancy, for the crystal as relaxed in r²SCAN+U (U = 1 eV on Ce)", "program": "dft"}, "notes": ["The remaining notes are on the crystal's structure and ground state.", "In our tests on UO₂, CeO₂ and CeF₃, the gap in r²SCAN+U was about 1 to 3 eV too narrow (against the measured gaps in Chen and Kaltsoyannis, J. Phys. Chem. C 126, 11426, 2022; Lukens et al., Chemical Science, 2023; and Itoh et al., Journal of Luminescence, 2009).", "r²SCAN+U can choose the wrong magnetic order, or give one to a crystal that really has none."], "caution": "The crystal's structure or ground state is in some doubt; see the notes after the results.", "structure": {"cell": {"a": 7.322, "b": 11.452, "c": 5.206, "beta": 131.24}, "sites": [["Ce", "4e", 0, 0.1292, 0.25], ["Nb", "4e", 0, 0.6055, 0.25], ["O", "8f", 0.1519, 0.2946, 0.6617], ["O", "8f", 0.2388, 0.4666, 0.1856]], "relaxed_in": "r²SCAN+U (U = 1 eV on Ce)", "starting_structure": "a measured one from the Crystallography Open Database"}, "ground_state": {"method": "r²SCAN+U", "program": "dft", "energy_above_hull_meV_per_atom": 0, "magnetic_order": "ferromagnetic", "kind_of_order_is_decided_in_this_method": false}, "notes_on_the_results": {"notes": ["It was stopped before it finished.", "The remaining notes are on the crystal's structure and ground state.", "The magnetic order is undecided, since the lowest states are too close to rank with confidence.", "The gap depends on the order: in r²SCAN+U and on the same k-points, another state, with opposed spins and no net moment, has a gap that is 0.08 eV wider."]}, "run_times": {"this_calculation": ["The learned potential PET-OMat, relaxations of a supercell with a vacancy (59 atoms, 1 defect position): 2.2 min on 16 vCPUs (AMD EPYC).", "r²SCAN+U relaxation in a fixed cell, with its SCF unconverged, 23 runs (59 atoms, 2×2×2 k-mesh, spin-polarised): 4.4 to 8.0 min each on 16 vCPUs, summing to 2.1 h.", "r²SCAN+U single point (12 atoms, 120 k-points, spin-polarised): 39 s on 16 vCPUs (AMD EPYC).", "r²SCAN+U single point (12 atoms, 40 k-points, spin-polarised): 28 s on 4 vCPUs (AMD EPYC).", "r²SCAN+U relaxation in a fixed cell, 2 runs (59 atoms, 2×2×2 k-mesh, spin-polarised): 1.7 h (6 steps) and 2.9 h (8 steps) on 16 vCPUs (Intel Xeon).", "r²SCAN+U relaxation in a fixed cell, 15 runs (59 atoms, 2×2×2 k-mesh, spin-polarised): from 88 min (6 steps) to 4.7 h (13 steps) on 32 vCPUs, summing to 41 h.", "Together these used 1419 vCPU-hours."]}}